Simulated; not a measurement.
{"formula": "LaAl2", "space_group": "Fd-3m", "property": "the elastic constants, and the bulk, shear and Young's moduli", "method": {"name": "small strains, starting from the crystal as relaxed in BEEF-vdW", "program": "VASP 6.6.1", "run_in": "BEEF-vdW", "as_run": ["VASP strained the relaxed crystal, in BEEF-vdW."], "in_general": "The cell is strained slightly along each independent direction, its atoms are relaxed, and the elastic constants are read from the stresses, in the ground state's own method and magnetic order. The moduli are Hill's means for a dense polycrystal at 0 K. They say how a perfect crystal gives at first, and nothing of when it yields or breaks. Our DFT code, VASP or ABINIT gives the forces and stresses, and our own scripts fit the constants to them. Outside our DFT code they also relax the atoms, and they correct VASP's stress for its cutoff."}, "notes": ["VASP strained the relaxed crystal, in BEEF-vdW."], "values": {"bulk_modulus_in_GPa": 69, "shear_modulus_in_GPa": 48, "Young's_modulus_in_GPa": 117}, "structure": {"origin_choice": 2, "cell": {"a": 8.137}, "sites": [["La", "8a", 0.125, 0.125, 0.125], ["Al", "16d", 0.5, 0.5, 0.5]], "relaxed_in": "BEEF-vdW", "starting_structure": "a calculated one from the Materials Project"}, "notes_on_the_results": {"notes": ["Elastic constants in GPa (atoms relaxed under strains of about 2%): C₁₁ = 143, C₁₂ = 32.3, C₄₄ = 43.5.", "A polycrystal, by Hill's mean: bulk modulus 69.3 GPa, shear modulus 47.9 GPa, Young's modulus 117 GPa, Poisson's ratio 0.22."]}, "run_times": {"this_calculation": ["The learned potential PET-OMat, finite-difference Hessian to precondition DFT's relaxation, 2 runs (6 atoms): 7 s each on 4 vCPUs (Intel Xeon).", "VASP, BEEF-vdW relaxation in a fixed cell for the elastic constants, 2 runs (6 atoms, 12×12×12 k-mesh, 3 steps): 7.0 to 16 min each on 16 vCPUs.", "Together these used 6.3 vCPU-hours."]}}